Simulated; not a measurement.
{"formula": "Sb4Se3S3", "space_group": "Pmc2_1", "property": "point defect", "of": {"defect": "S on Se's site", "site": ["Se", "2a", 0, 0.3815, 0.5285]}, "method": {"name": "DD-RSH-CAM supercell at one k-point, with the atoms held where r²SCAN+rVV10 left them after a search in PBEsol, and corrected for its size", "program": "VASP 6.6.1, with our DFT code for the band gap and the permittivities, and pydefect 0.10.1 for the correction", "known_error": "This sort of defect wasn't checked systematically, but donors' levels deeper than 0.1 eV were 0.4 eV from measured ones on average, and anion vacancies' 0.2 eV."}, "notes": ["Charges from +2 to −2 were calculated, in a supercell of 60 atoms whose images lie 11.4 Å apart. There, at one mean-value k-point, away from Γ, VASP relaxed 21 defect structures with PBEsol, and then, with r²SCAN+rVV10, the best at each charge that the defect held. A relaxation stops, often at its first step in the second functional, once it is predicted to gain under 4 meV more in the first or 8 meV in the second, and that gain is counted. One that runs out of steps may have up to 50 meV left. The size correction (after Kumagai and Oba) uses a static permittivity of 12 to 130 by axis. Of three sites it is on the one that is lowest at a charge of 0, by 0.01 and 0.03 eV in PBEsol. Its other charges were started only there, and on another site its levels may differ.", "An electron that might trap itself beside it wasn't sought. Only the nearest neighbours are listed, so longer bonds may be left out.", "The remaining notes are on the crystal's structure and ground state.", "Without spin–orbit coupling, a narrow gap in r²SCAN+rVV10 of a compound of Sb, Te, Hg or Tl can be too wide as well as too narrow."], "caution": "Some of these results are doubtful; see the notes after them.", "values": {"host_band_gap_eV": 1.44, "stable_charges": null, "transition_levels": [{"charges": "+2/0", "above_valence_band_eV": null, "below_conduction_band_eV": null}, {"charges": "0/-2", "above_valence_band_eV": null, "below_conduction_band_eV": null}]}, "structure": {"cell": {"a": 3.913, "b": 11.407, "c": 11.611}, "sites": [["Sb", "2a", 0, 0.0885, 0], ["Sb", "2a", 0, 0.2937, 0.3222], ["Sb", "2b", 0.5, 0.2098, 0.6225], ["Sb", "2b", 0.5, 0.4212, 0.9395], ["Se", "2a", 0, 0.049, 0.6869], ["Se", "2a", 0, 0.3815, 0.5285], ["Se", "2b", 0.5, 0.1233, 0.4152], ["S", "2a", 0, 0.3099, 0.8472], ["S", "2b", 0.5, 0.1968, 0.0932], ["S", "2b", 0.5, 0.4454, 0.2651]], "relaxed_in": "r²SCAN+rVV10", "starting_structure": "a calculated one from the Materials Project"}, "ground_state": {"method": "r²SCAN+rVV10", "program": "our DFT code", "energy_above_hull_meV_per_atom": 7, "magnetic_order": "none"}, "notes_on_the_results": {"notes": ["VASP then ran DD-RSH-CAM on three of the defect's structures and on the perfect cell, with the atoms held. Those are the states that were stable in r²SCAN or might become so, and the hybrid hasn't tested any other charge. The valence-band top is the perfect cell's highest level, moved by r²SCAN's step from its k-point to the true top, and the gap of 1.4 eV is DD-RSH-CAM's by our DFT code. These values leave out spin–orbit coupling, which narrows the ground state's gap by 0.05 eV. DD-RSH-CAM's share of exact exchange falls from 100% at short range to 7% at long range, which is the inverse of the crystal's electronic permittivity, and is half way between at 0.4 Å.", "The study in r²SCAN has these doubts. At a charge of +2, but for the move of the valence-band top to HSE06's, holes are bound hardly more deeply than in the perfect crystal, if at all, and may lie on the host. So that charge isn't counted. Whether a charge more positive than 0 is stable isn't known, since that turns on an energy that this method can't give. The hybrid ran only on its structures, so a level beside a charge of +2 isn't settled here either.", "As the Fermi level rises through the gap, the defect's charge seems to go from +2 to 0, then −2. (+2/0) isn't settled, and came out 0.19 eV above the valence-band top and 1.25 eV below the conduction-band bottom. It takes more than one electron at once, and there the charge +1 lies at most 0.19 eV higher (which is what a free hole adds to the charge of 0), so the size of any negative U isn't known. (0/−2) isn't settled: at a charge of −1, its hole might trap itself in so polar a crystal, and no distortion that would trap it was calculated. Whatever that state's energy, the charges 0 and −2 cross 1.36 eV above the valence-band top and 0.08 eV below the conduction-band bottom. The charge of 0 may not be stable at all, since the state at a charge of −1 may lie lower.", "Counting from the valence-band top, the study from r²SCAN+rVV10's energies, in HSE06's gap of 1.5 eV, has (+2/0) at 0.12 eV; (0/−2) unsettled at 1.32 eV. That puts (+2/0) 1.38 eV below HSE06's conduction-band bottom. Not all of that study's levels are settled.", "At a charge of 0, it has 5 Sb at 2.46 to 3.18 Å, where Se had 5 Sb at 2.60 to 3.16 Å. At a charge of −2, it has 3 Sb at 2.46 to 2.92 Å, where Se had 5 Sb at 2.60 to 3.16 Å (of which 2 Sb are now 3.22 to 3.25 Å away), and 2 Sb atoms have moved 0.8 to 0.9 Å off their sites. At a charge of +2, it has 5 Sb at 2.46 to 3.29 Å, where Se had 5 Sb at 2.60 to 3.16 Å, and one S atom has moved 0.9 Å off its site, and two S have formed a bond of 2.09 Å.", "At a charge of −2 at least one starting structure didn't settle, or rearranged the whole cell, and is left out. That near the valence-band top, and at so high a charge, (+2/0) may not lie in the gap at all, given the error of the correction for the cell's size."]}, "run_times": {"this_property": ["Our DFT code, r²SCAN DFPT permittivity and Born charges with their ground state (20 atoms, 40 k-points, 160-point k-mesh for the density and further k-points of its own for the field's response): 30 min on 4 vCPUs (Intel Xeon Platinum 8375C).", "Our DFT code, RPA@r²SCAN dielectric matrix at one q-point with its ground state (20 atoms, 2 k-points, 2,162 empty bands, 100 eV screening cutoff): 2.0 min on 16 vCPUs (Intel Xeon).", "Our DFT code, DD-RSH-CAM single point (20 atoms, 32 k-points): 1.8 min on 32 vCPUs (AMD EPYC).", "Our DFT code, DD-RSH-CAM's screened stand-in single point with band energies (20 atoms, 32 k-points, bands at 2 k-points): 3.0 min on 32 vCPUs (Intel Xeon).", "Our DFT code, r²SCAN single point, 2 runs (20 atoms): 11 s (20 k-points) and 1.7 min (90 k-points) on 4 vCPUs.", "Our DFT code, r²SCAN single point with band energies, 3 runs (20 atoms): from 8 s (48 k-points, bands at 4 k-points) to 37 s (20 k-points, bands at 60 k-points) on 16 vCPUs, summing to 73 s.", "Our DFT code, r²SCAN single point with band energies (20 atoms, 20 k-points, bands at 13 k-points): 23 s on 4 vCPUs (AMD EPYC 9R45).", "Our DFT code, HSE06 single point with band energies (20 atoms, 32 k-points, bands at 2 k-points): 2.9 min on 32 vCPUs (AMD EPYC).", "Our DFT code, r²SCAN DFPT Γ-point phonons, permittivity and Born charges with their ground state (20 atoms, 40 k-points, 160-point k-mesh for the density and further k-points of its own for the field's response): 13 s on one H100 GPU.", "Our DFT code, r²SCAN DFPT Γ-point phonons with their ground state (20 atoms, 162 k-points): 4.8 min on 16 vCPUs (AMD EPYC).", "pydefect, finite-size charge corrections, 18 runs: 2 to 3 s each on 4 vCPUs, summing to 42 s.", "Its runs, timed or not, include those on the perfect crystal, and the semilocal search for the defect's structures."]}}